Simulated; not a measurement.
{"formula": "TiSnF6", "space_group": "Fm-3m", "property": "electronic permittivity and Born charges", "method": {"name": "HSE06 perturbation theory, with the ions held, on the structure from r²SCAN", "program": "dft", "known_error": "In our tests of HSE06 on 19 crystals without moments, the electronic permittivity was typically 2% from the measured one, and at worst 35% too low."}, "notes": ["The indices and the reflectance, at normal incidence, hold well below the gap and above the vibrations, and the polarisability is by Clausius and Mossotti's relation.", "Tensors have x along a and y in the plane of a and b, and a Born tensor is that of the atom at its site's listed position, with a row for each direction of the field.", "The values leave out spin–orbit coupling.", "The remaining notes are on the crystal's structure and ground state.", "The gap of a halide in r²SCAN is typically 25 to 35% too narrow, by our tests."], "caution": "Some of these results are doubtful; see the notes after them.", "structure": {"cell": {"a": 8.523}, "sites": [["Ti", "4a", 0, 0, 0], ["Sn", "4b", 0.5, 0.5, 0.5], ["F", "24e", 0.22, 0, 0]], "relaxed_in": "r²SCAN", "starting_structure": "a calculated one, made by putting other elements into a structure from the Materials Project or the Crystallography Open Database and relaxing it with the learned potential PET-OMat"}, "values": {"electronic_permittivity": 2.49, "refractive_index": 1.58, "principal_refractive_indices": [1.578, 1.578, 1.578], "birefringence": 0.0, "reflectance_below_the_gap": 0.05, "electronic_polarisability_Å3_per_formula_unit": 12.3, "electronic_permittivity_tensor": [[2.49, 0, 0], [0, 2.49, 0], [0, 0, 2.49]], "born_charges_e": [{"site": "Ti", "mean": 5.36}, {"site": "Sn", "mean": 3.56}, {"site": "F", "mean": -1.49, "tensor": [[-3.47, 0, 0], [0, -0.49, 0], [0, 0, -0.49]]}]}, "ground_state": {"method": "r²SCAN", "program": "dft", "energy_above_hull_meV_per_atom": 49, "magnetic_order": "none"}, "notes_on_the_results": {"notes": ["The structure's stability wasn't tested in HSE06. In r²SCAN a vibration at Γ is imaginary, at 30i cm⁻¹.", "The remaining notes are on the crystal's structure and ground state.", "The crystal lies 49 meV per atom above another structure of this formula, one from our own calculations in space group P-1."]}, "run_times": {"this_property": ["HSE06 single point (8 atoms, 3×3×3 k-mesh): 8 s on 16 vCPUs (AMD EPYC).", "HSE06 DFPT permittivity and Born charges with their ground state (8 atoms, 3×3×3 k-mesh, further k-points of its own for the field's response): 21 s on 16 vCPUs (AMD EPYC).", "Together these used 7.7 vCPU-minutes."]}}